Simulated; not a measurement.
{"material": "amorphous SiO₂/largely crystalline HfO₂ with an oxide layer of 75% Cs and 25% Pb", "family": "dipole layers between amorphous silica and largely crystalline hafnia", "design": {"dopant": "Cs", "codopant": "Pb", "share": 25}, "added_cations_1e14_per_cm2": {"Cs": 5.44, "Pb": 1.81}, "method": "Learned potentials made this structure. NEP89 quenched the two films, and PET-MAD relaxed them, and then, with every mass set to 25 u, melted the middle of the stack at 5000 K, held it at 3200 K for 4.5 ps, cooled it to 1400 K in 9 ps and then to 100 K, and relaxed it. r²SCAN at 500 eV (PAW, Γ point, dipole correction) then relaxed it for up to 12 steps, towards 0.12 eV/Å. Atoms tagged 0 stayed where the potentials put them, and those tagged 2 moved as one body. The undoped stacks' and crystalline oxides' values were calculated beforehand in the DFT code, with the same PAW files. A threshold shift is the vacuum step of a blank, which is the same stack with a layer of HfO₂, less this stack's.", "check_against_measurements": "This method missed its check: for six elements, differences between mean shifts were 0.32 V off, where 0.25 was allowed and predicting no change gives 0.44. That supports a large change's direction, and not its size. The other quantities are unchecked. No measured shift was compared for Cs. No measured shift was compared for Pb.", "limits": "There is no silicon channel, gate metal or fixed charge, and the layer was put at the interface by hand. The potentials have no explicit long-range electrostatics. PET-MAD's energies favour large dipoles more than r²SCAN's do, so it probably exaggerates differences between layers. The slab's free faces can set its gap. The melt's height is fixed by an assumed volume for each oxide, which the added thickness mostly repeats.", "note": "This is one small glass. Its step scatters from glass to glass by 0.6 to 1.2 V, depending on the layer, so only the mean of many is a prediction. A state's shares are as the DFT code divides it among the atoms, and another division would give other shares.", "zero_of_the_shifts": "The blank only adds HfO₂ to HfO₂, which should shift nothing, yet its vacuum step lies 0.26 ± 0.05 V from that of the stack with no layer, for an unknown cause. So the zero of these shifts is unsure by about that much, and those from the blank were mostly more negative than the measured ones.", "threshold_shift_of_all_cells_V": {"mean": -2.036, "standard_error": 0.105, "cells": 127, "mean_from_the_stack_with_no_layer": -1.767}, "r2SCAN": {"vacuum_step_hafnia_less_silica_eV": -0.282, "slab_gap_eV": 3.353, "highest_filled_state_shares": {"Si": 0.02, "O": 0.75, "Hf": 0.02, "Cs": 0.02, "Pb": 0.19}, "lowest_empty_state_shares": {"Si": 0.07, "O": 0.47, "Hf": 0.04, "Cs": 0.4, "Pb": 0.02}, "threshold_shift_V": -1.334, "largest_force_left_eV_per_angstrom": 0.096, "dopants": {"Cs": {"effective_coordination_number": 5.85, "oxygen_bond_angstrom": 3.099, "share_of_its_oxygens_on_Si": 0.63, "share_of_its_oxygens_on_Hf": 0.37}, "Pb": {"effective_coordination_number": 3.39, "oxygen_bond_angstrom": 2.273, "share_of_its_oxygens_on_Si": 0.29, "share_of_its_oxygens_on_Hf": 0.71}}, "Si_O_Si_bridges": 47, "oxygens_on_one_Si": 3, "O_O_bonds": 0}, "structure_from_the_learned_potentials": {"cell_angstrom": [10.5, 10.5, 30.0], "elements": "Si O Si O O O O O O Si O O O O Si Si O Si O Si O O O O Si O Si Si O O Si O O Si Si Si O O O Si O Si O O O Si Si Si Si O O O O O O O O O O O Si Si O O Si O O Si O O O O Hf O O O O O O O O O O O Hf Hf Hf O Hf O O O O O Hf Hf O O Hf O Hf O O O Hf O O O O Hf Hf O O Hf O O O O Hf Hf O O Hf Hf O O Hf O O Hf O O O Hf Hf O O O Hf O Hf O Hf O Cs Cs Pb O O O Cs O Cs O Pb Cs Cs", "tags": "1110101011001010111000011000011000001001101011011110011011100010000111001111212221121112122211122121222212112221222121112112111221111221122122221111111111111", "positions_angstrom": [[6.106, 9.833, 10.723], [10.19, 0.94, 10.077], [0.661, 5.641, 12.378], [9.895, 1.526, 6.092], [6.011, 2.617, 12.196], [2.95, 8.216, 5.37], [1.78, 2.751, 14.142], [3.954, 6.67, 8.795], [8.553, 1.995, 12.007], [9.757, 0.925, 11.648], [7.539, 0.433, 5.323], [5.524, 9.154, 5.295], [1.478, 7.042, 11.78], [8.316, 4.594, 7.735], [8.134, 8.848, 12.7], [4.426, 3.384, 8.618], [1.594, 4.312, 12.112], [7.256, 4.456, 8.928], [1.797, 2.337, 10.568], [0.412, 2.685, 6.635], [1.203, 8.597, 7.281], [1.874, 0.763, 8.259], [1.94, 2.366, 6.219], [8.203, 8.702, 14.258], [8.343, 5.885, 11.328], [10.326, 4.081, 6.07], [7.068, 9.426, 5.765], [8.041, 10.284, 8.365], [0.317, 2.795, 8.264], [5.267, 8.616, 10.037], [1.779, 2.65, 12.475], [9.375, 7.399, 7.315], [2.1, 6.208, 6.864], [9.219, 7.242, 5.698], [4.06, 9.236, 6.024], [2.875, 1.327, 7.069], [0.524, 1.437, 12.519], [3.12, 4.274, 8.289], [8.546, 5.795, 5.373], [7.454, 3.095, 11.586], [6.664, 9.442, 12.177], [1.636, 7.568, 6.091], [8.135, 7.362, 11.932], [5.764, 4.244, 8.264], [7.468, 3.211, 9.968], [4.68, 2.035, 11.415], [8.265, 1.59, 6.2], [4.044, 8.269, 9.035], [1.406, 7.482, 10.222], [4.512, 3.077, 10.193], [7.427, 10.189, 9.846], [0.289, 7.352, 5.165], [3.415, 0.221, 6.026], [7.511, 5.77, 9.903], [2.659, 8.518, 9.909], [9.588, 9.929, 8.029], [7.673, 4.616, 12.202], [5.04, 0.548, 10.873], [9.289, 9.919, 12.115], [7.849, 1.303, 7.779], [10.303, 8.498, 8.079], [2.657, 5.803, 8.339], [1.534, 6.075, 9.432], [7.112, 9.356, 7.397], [8.732, 4.411, 6.192], [4.313, 8.902, 7.576], [8.168, 8.371, 5.164], [0.968, 1.731, 9.347], [3.422, 2.07, 12.404], [0.051, 8.161, 9.658], [4.19, 2.051, 7.715], [7.878, 3.098, 5.699], [4.197, 9.911, 19.628], [4.24, 3.211, 21.113], [0.81, 5.929, 21.161], [9.498, 0.316, 19.29], [0.735, 4.267, 24.835], [2.638, 8.75, 18.948], [4.237, 4.267, 24.835], [0.736, 9.516, 24.836], [9.488, 1.858, 22.826], [4.249, 0.711, 21.203], [0.799, 4.16, 17.275], [7.736, 9.515, 24.835], [7.529, 10.011, 19.194], [4.223, 4.662, 19.703], [6.004, 7.337, 20.653], [4.238, 9.516, 24.836], [2.363, 7.412, 20.6], [5.987, 9.833, 23.016], [5.985, 1.86, 22.826], [9.488, 9.833, 23.015], [7.657, 5.947, 21.163], [0.008, 8.758, 17.412], [0.903, 4.665, 19.142], [2.486, 8.365, 24.406], [4.233, 7.076, 24.773], [2.54, 5.992, 19.15], [9.488, 3.116, 24.408], [2.65, 0.751, 19.171], [4.237, 5.701, 23.305], [7.739, 4.266, 24.836], [7.739, 7.074, 24.776], [4.238, 1.826, 24.783], [9.517, 7.045, 20.704], [2.486, 4.585, 23.017], [0.523, 8.371, 20.319], [4.163, 8.454, 21.013], [9.488, 4.58, 23.013], [5.987, 3.116, 24.409], [9.488, 8.365, 24.407], [7.642, 0.659, 21.155], [0.737, 7.074, 24.78], [4.238, 0.454, 23.31], [2.481, 7.111, 22.822], [4.265, 5.98, 21.202], [0.738, 1.825, 24.782], [0.871, 0.781, 17.116], [7.554, 4.697, 19.108], [0.871, 9.962, 18.692], [2.489, 1.863, 22.828], [5.857, 0.772, 19.166], [9.524, 1.71, 20.732], [2.487, 3.118, 24.41], [0.829, 0.722, 21.211], [7.967, 8.329, 20.296], [2.454, 2.045, 20.671], [5.988, 4.583, 23.018], [5.988, 7.109, 22.824], [6.002, 2.108, 20.679], [9.508, 5.652, 19.216], [7.984, 3.029, 20.262], [5.818, 8.746, 19.104], [7.738, 0.451, 23.308], [0.736, 5.703, 23.306], [7.735, 10.018, 17.265], [5.879, 6.005, 19.146], [7.737, 1.824, 24.778], [0.738, 0.453, 23.309], [2.67, 3.474, 19.167], [7.739, 5.7, 23.306], [9.49, 7.108, 22.824], [5.987, 8.366, 24.406], [2.488, 9.837, 23.019], [6.148, 2.102, 16.515], [1.745, 6.808, 16.206], [9.513, 10.096, 15.938], [0.482, 3.08, 20.328], [0.284, 5.947, 13.858], [9.912, 5.533, 11.279], [6.794, 7.273, 16.427], [5.775, 3.484, 19.137], [9.424, 3.736, 15.012], [7.688, 4.448, 17.262], [2.145, 2.484, 16.459], [4.403, 5.629, 11.951], [2.244, 9.755, 13.242]]}, "structure_after_r2SCAN": {"cell_angstrom": [10.5, 10.5, 30.0], "elements": "Si O Si O O O O O O Si O O O O Si Si O Si O Si O O O O Si O Si Si O O Si O O Si Si Si O O O Si O Si O O O Si Si Si Si O O O O O O O O O O O Si Si O O Si O O Si O O O O Hf O O O O O O O O O O O Hf Hf Hf O Hf O O O O O Hf Hf O O Hf O Hf O O O Hf O O O O Hf Hf O O Hf O O O O Hf Hf O O Hf Hf O O Hf O O Hf O O O Hf Hf O O O Hf O Hf O Hf O Cs Cs Pb O O O Cs O Cs O Pb Cs Cs", "tags": "1110101011001010111000011000011000001001101011011110011011100010000111001111212221121112122211122121222212112221222121112112111221111221122122221111111111111", "positions_angstrom": [[6.118, 9.807, 10.714], [10.195, 0.938, 10.015], [0.615, 5.587, 12.3], [9.895, 1.526, 6.092], [6.041, 2.597, 12.168], [2.95, 8.216, 5.37], [1.78, 2.695, 14.035], [3.954, 6.67, 8.795], [8.564, 1.944, 11.945], [9.777, 0.886, 11.582], [7.539, 0.433, 5.323], [5.524, 9.154, 5.295], [1.436, 7.017, 11.789], [8.316, 4.594, 7.735], [8.184, 8.805, 12.586], [4.426, 3.384, 8.618], [1.613, 4.305, 12.069], [7.25, 4.444, 8.919], [1.798, 2.358, 10.537], [0.412, 2.685, 6.635], [1.203, 8.597, 7.281], [1.874, 0.763, 8.259], [1.94, 2.366, 6.219], [8.343, 8.652, 14.132], [8.366, 5.841, 11.27], [10.326, 4.081, 6.07], [7.068, 9.426, 5.765], [8.041, 10.284, 8.365], [0.317, 2.795, 8.264], [5.278, 8.599, 10.024], [1.798, 2.62, 12.377], [9.375, 7.399, 7.315], [2.1, 6.208, 6.864], [9.219, 7.242, 5.698], [4.06, 9.236, 6.024], [2.875, 1.327, 7.069], [0.548, 1.381, 12.436], [3.12, 4.274, 8.289], [8.546, 5.795, 5.373], [7.481, 3.066, 11.548], [6.682, 9.389, 12.159], [1.636, 7.568, 6.091], [8.165, 7.328, 11.84], [5.764, 4.244, 8.264], [7.476, 3.186, 9.933], [4.71, 2.011, 11.393], [8.265, 1.59, 6.2], [4.04, 8.266, 9.039], [1.402, 7.488, 10.242], [4.526, 3.068, 10.184], [7.435, 10.178, 9.84], [0.289, 7.352, 5.165], [3.415, 0.221, 6.026], [7.473, 5.752, 9.885], [2.658, 8.513, 9.906], [9.588, 9.929, 8.029], [7.716, 4.579, 12.164], [5.077, 0.537, 10.833], [9.304, 9.878, 11.988], [7.849, 1.303, 7.779], [10.303, 8.498, 8.079], [2.657, 5.803, 8.339], [1.54, 6.09, 9.428], [7.112, 9.356, 7.397], [8.732, 4.411, 6.192], [4.313, 8.902, 7.576], [8.168, 8.371, 5.164], [0.973, 1.729, 9.328], [3.441, 2.033, 12.35], [0.053, 8.162, 9.651], [4.19, 2.051, 7.715], [7.878, 3.098, 5.699], [4.123, 9.611, 19.237], [4.161, 2.926, 20.736], [0.732, 5.649, 20.757], [9.437, 0.049, 18.834], [0.657, 3.978, 24.438], [2.554, 8.479, 18.514], [4.158, 3.979, 24.438], [0.658, 9.228, 24.438], [9.41, 1.569, 22.429], [4.171, 0.42, 20.81], [0.758, 3.972, 16.933], [7.658, 9.226, 24.438], [7.429, 9.715, 18.824], [4.152, 4.371, 19.328], [5.924, 7.021, 20.245], [4.159, 9.227, 24.438], [2.272, 7.141, 20.192], [5.909, 9.544, 22.618], [5.907, 1.571, 22.429], [9.409, 9.544, 22.618], [7.58, 5.655, 20.769], [0.016, 8.654, 16.808], [0.808, 4.407, 18.823], [2.407, 8.077, 24.009], [4.155, 6.787, 24.376], [2.472, 5.716, 18.768], [9.409, 2.827, 24.011], [2.588, 0.482, 18.793], [4.159, 5.412, 22.908], [7.66, 3.978, 24.439], [7.661, 6.786, 24.379], [4.16, 1.537, 24.385], [9.427, 6.764, 20.319], [2.408, 4.296, 22.62], [0.428, 8.069, 19.844], [4.057, 8.163, 20.612], [9.409, 4.291, 22.616], [5.909, 2.827, 24.012], [9.409, 8.076, 24.01], [7.572, 0.338, 20.744], [0.658, 6.785, 24.382], [4.16, 0.165, 22.913], [2.403, 6.823, 22.425], [4.206, 5.694, 20.805], [0.659, 1.536, 24.384], [0.972, 0.617, 16.715], [7.466, 4.346, 18.773], [0.834, 9.744, 18.241], [2.41, 1.574, 22.43], [5.768, 0.478, 18.772], [9.442, 1.398, 20.335], [2.408, 2.829, 24.013], [0.746, 0.424, 20.809], [7.906, 8.021, 19.869], [2.369, 1.751, 20.3], [5.91, 4.295, 22.62], [5.909, 6.82, 22.426], [5.905, 1.8, 20.295], [9.412, 5.386, 18.817], [7.881, 2.728, 19.958], [5.742, 8.45, 18.751], [7.66, 0.162, 22.911], [0.658, 5.414, 22.909], [7.614, 9.731, 16.903], [5.817, 5.69, 18.745], [7.658, 1.536, 24.38], [0.66, 0.164, 22.912], [2.559, 3.205, 18.839], [7.661, 5.411, 22.909], [9.412, 6.82, 22.427], [5.908, 8.077, 24.008], [2.41, 9.548, 22.621], [6.08, 1.788, 16.108], [1.861, 6.548, 15.924], [9.325, 10.16, 15.637], [0.366, 2.784, 19.934], [0.079, 5.829, 13.743], [9.922, 5.473, 11.135], [8.127, 6.754, 16.167], [5.685, 3.17, 18.764], [9.465, 3.39, 14.758], [7.708, 3.93, 16.976], [2.212, 2.385, 16.294], [4.462, 5.696, 11.873], [2.078, 9.984, 13.969]]}, "run_times": ["melt and quench of 2 cells with the learned potential PET-MAD, 64 runs (157 atoms): 2,016 to 4,639 s each on 4 vCPUs (AMD EPYC, Intel Xeon).", "r²SCAN relaxation, 127 runs (157 atoms): 111 to 1,214 s each on 16 vCPUs (AMD EPYC, Intel Xeon).", "HSE06 single point, 4 runs (157 atoms): 427 to 659 s each on 16 vCPUs (AMD EPYC)."]}